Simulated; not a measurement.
{"fragment": "AlI3", "formula": "AlI3", "covered_by": "Cl*, 8 in the cell, or 7.8 a nm²", "face": "IrAl(110)", "about": "Part of a network of reactions for the thermal atomic layer deposition of IrAl on itself. The slab was cut from the crystal at rev-vdW-DF2's lattice (a = 3.006 Å), and is 6.5 Å thick, with its lowest 50% of atoms held and Al and Ir outermost. In rev-vdW-DF2 it had the lowest surface energy, by only 1 to 3%, of 8 endings of 5 low-index faces that aren't polar, each in its smallest cell, at chemical potentials midway between those of the film's equilibria with its two neighbouring solids. In rev-vdW-DF2's tests of this slab with Cl, CO and an adatom, a finer k-mesh than the energies' moved an energy of adsorption by up to 0.04 eV (2.2%), a wider cell (where the site was the same) by 0.02 eV (1.0%), and more held layers by 0.08 eV (4.1%), where the percentages are of those energies' mean size.", "method": "Plane-wave PAW DFT in our DFT code. rev-vdW-DF2 made the structures and vibrations, from starts that learned potentials proposed, and r²SCAN+rVV10, optB88-vdW and RPBE are single points on those structures. optB88-vdW is close kin to rev-vdW-DF2, so their agreement shows little. RPBE has no dispersion, so it binds large fragments too weakly, to the slab and to each other. A star marks what is adsorbed. Energies are electronic, with no zero-point energy unless they say so. PET-MAD ran with D3 dispersion. The slab is Al32Ir32, with its lowest 32 atoms held, in a cell of 1.02 nm² by 25 Å, with a dipole correction. Its k-mesh is 2×2 shifted for structures and 3×3 for energies, which are extrapolated from a Gaussian smearing of 0.2 eV. Each energy had a search for lower electronic states. rev-vdW-DF2's also tested for a magnet, and the other methods have spin only where it found one. In a bond or a structure the slab's atoms are marked (s) and the layer's (l), and z is from the slab's highest atom under the layer alone. Atoms count as bonded within 1.22 times the sum of their covalent radii plus 0.1 Å, and hollows of different stacking aren't told apart. Wavenumbers are with the slab held still, so by the reduced mass the stretch of a bond to one of its atoms is too low, by up to about half where that atom is much the lighter. The layer is held still too, so the stretch of a heavy atom's bond to one of its light atoms can be several times too low. The layer's copies are spectators, and whatever the equation names is added to them. Every structure has that same count, which stay whole on the slab but are arranged anew, and its energy is taken against the layer alone, as its own search arranged it, which needn't be the lowest way. What is added can squeeze the spectators into the rest of a small cell, which can cost more than on a wide face at this coverage. Only a metal atom that is added, bare or in a complex, may bond to spectators, and not if one of its ligands is their like. Any other bond to one counts as another species, and so as another step. Whether such a layer would form, or last at a process's temperature, isn't tested here.", "the_layer_alone_in_rev-vdW-DF2": {"copies_by_their_bonds": {"Cl to 2 Al and 1 Ir": 8}}, "known_errors": ["Against 9 binding energies of H, O and small molecules on Ru, Rh and Ir, derived from measurements, the mean absolute error was 0.33 eV (29% of the mean size) in rev-vdW-DF2, 0.49 (43%) in r²SCAN+rVV10, 0.33 (29%) in optB88-vdW and 0.29 (25%) in RPBE. In rev-vdW-DF2, all of them were too strong. RPBE's error is mostly that of NH₃ and two alkanes, which it binds too weakly or not at all. In rev-vdW-DF2, 7 differences between them of over 0.2 eV (0.61 on average) were 25% off, and 100% had the right sign. So rev-vdW-DF2 missed our pass mark (0.2 eV and 25%, with differences under 50% off and 85% right in sign). Trends between faces are barely tested. No measured case had a halogen, a precursor or a large ligand, or was on Mo or a compound.", "In all 26 whole reactions that were checked against tabulated enthalpies (of metal halides, carbonyls and RuO₄), all four methods put the way from the gaseous precursor to the film too far uphill, by a mean 1.6 to 1.9 eV a molecule (47% to 57% of the mean size). Their spread doesn't show this error, and how it's shared among the steps is unknown.", "That check is of clean faces. Among spectators only two values were checked, water's binding among O on Ru and CO's barrier to burning among O on Rh (with 0.44 of a layer, against the measured 0.5), and the mean absolute error was 0.18 eV (20% of the mean size) in rev-vdW-DF2, 0.33 (37%) in r²SCAN+rVV10, 0.18 (21%) in optB88-vdW and 0.27 (30%) in RPBE. These are too few for a pass.", "A lower arrangement may exist. A fragment that is no step's reactant has seldom had such a start.", "Of 161 random states and tops on covered faces, a search twice as long from another seed found one lower by over 0.1 eV for 29 (18%), by 1.12 eV at most, and only a higher one for 25. It found one for 1 of the 2 that had none.", "In 14 random cases with no spin in the narrower cells, VASP's r²SCAN+rVV10 gave the saddles' heights over their two ends within 0.008 eV of this program's on average (1.0% of their mean size), and 0.04 eV at worst."], "search": "The learned potential PET-MAD relaxed 56 starts, and then 48 changes to the lowest. The starts brought the free molecule down onto the layer or into a hole in it, or took its poses from the clean face, so a lower form may lie behind a barrier. Some were set aside, as a spectator rose out of contact with the slab (2 starts). Another learned potential relaxed the lowest again. DFT relaxed 4 of the proposed structures.", "reaction": "AlI3(g) → AlI3*", "its_energy_eV": {"covered": {"rev-vdW-DF2": -0.72, "r²SCAN+rVV10": -0.96, "optB88-vdW": -0.86, "RPBE": 0.74, "range": "1.70 eV, 207% of their mean size (0.24 eV without RPBE)", "signs": "differ, but only by RPBE's"}, "clean": {"rev-vdW-DF2": -3.26, "r²SCAN+rVV10": -3.6, "optB88-vdW": -3.19, "RPBE": -1.97}}, "rise_from_the_clean_face_eV": {"rev-vdW-DF2": 2.54, "r²SCAN+rVV10": 2.65, "optB88-vdW": 2.33, "RPBE": 2.71, "range": "0.38 eV, 15% of their mean size (0.32 eV without RPBE)", "signs": "agree"}, "in_rev-vdW-DF2": {"bonded": "I to 1 Ir; Al to a spectator's Cl", "bonded_on_the_clean_face": "Al to 1 Al and 1 Ir; I to 1 Ir; I to 1 Al and 1 Ir", "bonds_to_the_slab_Å": {"I4–Ir(s)": [2.76]}, "own_bonds_Å": {"Al1–I2": 2.49, "Al1–I3": 2.49, "Al1–I4": 2.63}, "bader_charge_e": 0.48, "bader_charges_e": {"Al1": 2.13, "I2": -0.65, "I3": -0.65, "I4": -0.36}, "work_function_eV": {"the_layer_alone": 5.58, "with_it": 6.11}, "wavenumbers_cm-1": "16 25 32 47 53 78 89 105 135 275 341 387", "to_the_nearest_spectators_Å": ["Al1–Cl(l) 2.23", "I4–Cl(l) 3.29", "I4–Cl(l) 3.41"], "structure_Å": "Al1 0.00 0.00 3.88; I2 1.80 -1.14 5.17; I3 -1.67 1.37 5.12; I4 -1.30 -1.77 2.43; Ir(s) -1.05 -1.38 -0.29; Cl(l) 0.97 1.13 2.21; Cl(l) -4.05 -3.47 1.79; Cl(l) 1.87 -2.77 1.68"}, "notes": ["AlI3* is bound differently on the clean face (Al to 1 Al and 1 Ir; I to 1 Ir; I to 1 Al and 1 Ir), so the two faces' values are of unlike states."], "doubts": ["Some of these results are doubtful; see the notes after them."], "notes_on_the_results": {"doubts": ["On PET-MAD 61 of 112 starts of AlI3* on the clean face broke up, so it may split as it lands. Its state is only the lowest that stayed whole."]}, "run_times": ["a search for a fragment's layers with the learned potential PET-MAD (80 atoms): 2,032 s on 16 vCPUs (AMD EPYC).", "anneals by molecular dynamics, and relaxations with a learned potential, and not DFT (72 atoms): 93 s on one shared H100.", "relaxations with a learned potential, and not DFT, 2 runs (72 to 76 atoms): 2 to 3 s each on one shared H100.", "rev-vdW-DF2 relaxation of a slab in our DFT code, 8 runs (72 to 76 atoms): 51 to 102 s each on 16 vCPUs (AMD EPYC).", "rev-vdW-DF2 single point on a slab in our DFT code, with a search for lower electronic states, 5 runs (72 to 76 atoms): 19 to 344 s each on 16 vCPUs (AMD EPYC).", "a search for a fragment's poses with the learned potential PET-MAD (68 atoms): 512 s on 16 vCPUs (AMD EPYC).", "a search for a fragment's poses among spectators with the learned potential PET-MAD, 2 runs (76 atoms): 325 to 334 s each on 16 vCPUs (AMD EPYC, Intel Xeon).", "r²SCAN+rVV10 single point on a slab in our DFT code, with a search for lower electronic states, 2 runs (72 to 76 atoms): 133 to 152 s each on 16 vCPUs (AMD EPYC).", "optB88-vdW single point on a slab in our DFT code, with a search for lower electronic states, 2 runs (72 to 76 atoms): 43 to 71 s each on 16 vCPUs (AMD EPYC).", "RPBE single point on a slab in our DFT code, with a search for lower electronic states, 2 runs (72 to 76 atoms): 35 to 46 s each on 16 vCPUs (AMD EPYC).", "rev-vdW-DF2 force constants of an adsorbate by finite differences in our DFT code (76 atoms): 374 s on 16 vCPUs (AMD EPYC)."]}